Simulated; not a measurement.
{"formula": "Sn2GeI6", "space_group": "P-31m", "property": "one free layer's structure and bands, and the energy to peel it off the crystal", "method": {"name": "r²SCAN+rVV10, with HSE06 for the gap that is marked so", "program": "dft", "known_error": "In our tests its exfoliation energies lay within the wide scatter of measurements for three crystals and 35% under the one measurement for a fourth, the gaps of 11 monolayers were on average a fifth narrower than tunnelling spectra give on a substrate (which itself narrows them), and the ionisation energies of three dichalcogenides were within 0.15 eV of the usual values on a substrate, so that with the narrow gaps their affinities came out 0.4 to 0.6 eV too large, while wide-gap BN's ionisation energy was 1.5 eV too small. Those tests were all without HSE06."}, "notes": ["The layer's other figures leave out spin–orbit coupling.", "The shortest contact between the crystal's layers is I–I.", "The layer was relaxed with about 14 Å of vacuum between its images, keeping its symmetry, and wasn't tested for distortions or unstable vibrations. Its cell is converged to about 0.3% by its stress, with any steps made between relaxations in fixed cells.", "The space group and the ground state are the bulk crystal's, as are the sizes of the errors in the later notes, though their warnings about the method hold for the layer too.", "The remaining notes are on the crystal's structure and ground state.", "The gap of a halide in r²SCAN+rVV10 is typically 25 to 35% too narrow, by our tests.", "With spin–orbit coupling a gap in r²SCAN+rVV10 is usually too narrow, so it needn't be nearer the real one than the gap without."], "caution": "Some of these results are doubtful; see the notes after them.", "structure": {"free_layer": {"layer_group_in_its_standard_setting": "p-31m", "cell": {"a": 7.618, "b": 7.618, "gamma": 120.0}, "columns": ["element", "x", "y", "height_Å"], "atoms": [["Sn", 0.3333, 0.6667, 0.0], ["Sn", 0.6667, 0.3333, 0.0], ["Ge", 0.0, 0.0, 0.0], ["I", 0.0, 0.3166, -1.82], ["I", 0.3166, 0.0, -1.82], ["I", 0.6834, 0.6834, -1.82], ["I", 0.0, 0.6834, 1.82], ["I", 0.3166, 0.3166, 1.82], ["I", 0.6834, 0.0, 1.82]], "relaxed_in": "r²SCAN+rVV10"}, "bulk_crystal": {"cell": {"a": 7.618, "c": 6.999}, "sites": [["Sn", "2c", "1/3", "2/3", 0], ["Ge", "1a", 0, 0, 0], ["I", "6k", 0.3176, 0, 0.2596]], "relaxed_in": "r²SCAN+rVV10", "starting_structure": "a calculated one from the Alexandria database"}}, "values": {"exfoliation_energy_meV_per_Å2": 12.2, "exfoliation_energy_meV_per_atom": 68, "layer_band_gap_eV": 2.27, "layer_gap_is_direct": false, "layer_least_direct_gap_eV": 2.42, "layer_valence_top_at": "M", "layer_conduction_bottom_at": "Γ", "layer_band_gap_hse06_eV": 2.63, "layer_band_gap_with_spin_orbit_eV": 2.14, "layer_ionisation_energy_eV": 5.94, "layer_electron_affinity_eV": 3.68, "layer_magnetic_order": "none", "layer_thickness_between_outermost_nuclei_Å": 3.64, "layer_strain_when_freed_percent": 0.0, "layer_spacing_in_the_crystal_Å": 7.0, "shortest_contact_between_layers_Å": 4.14}, "ground_state": {"method": "r²SCAN+rVV10", "program": "dft", "energy_above_hull_meV_per_atom": 5, "magnetic_order": "none"}, "notes_on_the_results": {"notes": ["Where the edges lie is less sure than the gap, since other valleys may come close.", "In HSE06, by the DFT code, at the same positions and without spin–orbit coupling, the layer's gap is 2.63 eV, indirect by 0.16 eV. The crystal's gap in HSE06 is 2.38 eV.", "In the DFT code's r²SCAN+rVV10, the layer's gap is 2.14 eV with spin–orbit coupling and 2.27 eV without."]}, "run_times": {"this_property": ["r²SCAN+rVV10 single point, 8 runs (9 atoms): from 10 s (36 k-points) to 14 s (12 k-points, cell with vacuum) on 4 vCPUs (Intel Xeon), summing to 94 s.", "r²SCAN+rVV10 relaxation in a fixed cell (9 atoms, 9 k-points, cell with vacuum, 3 steps): 20 s on 4 vCPUs (Intel Xeon).", "r²SCAN+rVV10 single point with band energies, 4 runs (9 atoms, 9 k-points, cell with vacuum): from 11 s to 22 s (both of those: bands at 33 k-points) on 16 vCPUs (Intel Xeon), summing to 58 s.", "HSE06 single point with band energies (9 atoms, 12 k-points, bands at 1 k-point, cell with vacuum): 31 s on 32 vCPUs (Intel Xeon).", "HSE06 single point (9 atoms, 36 k-points): 20 s on 16 vCPUs (Intel Xeon).", "r²SCAN+rVV10+SOC single point with band energies, 2 runs (9 atoms, 12 k-points, cell with vacuum): 29 s (with a search for the band edges over many further k-points) and 36 s (bands at 9 k-points) on 16 vCPUs (Intel Xeon).", "Together these used 62 vCPU-minutes."]}}